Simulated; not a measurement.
{"formula": "Rb2AgAuCl6", "space_group": "I4/mmm", "property": "refractive index and optical absorption", "method": {"name": "r²SCAN+rVV10 by independent particles, moved to HSE06's gap, without excitons, local fields, phonons or spin–orbit coupling", "program": "dft", "known_error": "In our tests on 54 crystals with direct gaps over 1.2 eV, it missed the refractive index measured below the gap by 3% on average, while Abbe numbers were about a quarter too high, and absorption near the edge was often only half the measured."}, "notes": ["Coordinates of k are in the reciprocal axes of the conventional cell.", "The remaining notes are on the crystal's structure and ground state.", "r²SCAN+rVV10 puts Cu's and Ag's filled d levels too high, so such a compound's gap is typically 1 to 2 eV too narrow, and can close."], "caution": "Some of these results are doubtful; see the notes after them.", "structure": {"cell": {"a": 7.106, "c": 10.839}, "sites": [["Rb", "4d", 0, 0.5, 0.25], ["Ag", "2a", 0, 0, 0], ["Au", "2b", 0, 0, 0.5], ["Cl", "4e", 0, 0, 0.2226], ["Cl", "8h", 0.2669, 0.2669, 0]], "relaxed_in": "r²SCAN+rVV10", "starting_structure": "a calculated one from the Open Quantum Materials Database"}, "values": {"refractive_index_at_long_wavelengths": 2.86, "electronic_permittivity": 8.51, "refractive_index_at_589_nm": 1.49, "refractive_index_at_589_nm_by_polarisation": {"across c": 1.11, "along c": 2.26}, "birefringence_at_long_wavelengths": 1.24, "birefringence_at_589_nm": 1.145, "abbe_number": null, "onset_of_direct_absorption_at_1_per_μm_eV": 0.98, "onset_above_band_gap_eV": 0.15, "onset_of_direct_absorption_at_10_per_μm_eV": 1.09, "direct_absorption_at_589_nm_per_μm": 36, "efficiency_of_an_ideal_solar_cell_0.5_μm_thick_by_direct_absorption_percent": 24.8}, "ground_state": {"method": "r²SCAN+rVV10", "program": "dft", "energy_above_hull_meV_per_atom": 0, "magnetic_order": "none"}, "notes_on_the_results": {"notes": ["Every transition is moved up by 0.51 eV, which makes the least direct gap 0.98 eV, as in HSE06. The band gap in HSE06 is 0.83 eV, and without phonons nothing is absorbed between the two.", "The transition across r²SCAN+rVV10's least direct gap, at a point near k = (0.44, 0, 0), is allowed: its Kane energy 2|p|²/m is 1.84 eV, as a mean over polarisations (2.8 across c and 0.00 along c).", "Some polarisation reaches 1 per μm at 0.98 eV, and at 1.33 eV all of them do, a spread of 0.35 eV. By axis, it is first reached at 0.98 eV across c and 1.33 eV along c.", "Up to 8 eV, the mean ε₂, smoothed by 0.1 eV, has peaks of 11 at 1.8 eV, 4.9 at 2.5 eV and 2.4 at 6.0 eV.", "Light of 589 nm lies above the direct gap, so the index there is the real part of a complex one, which we haven't tested and which can change fast with the wavelength. The mean index doesn't rise from 656 nm to 486, where it is 2.47 and 1.74, so it has no Abbe number.", "The mean indices, the absorption, its onsets and the efficiency are from n and k averaged over the three principal polarisations, whose permittivities are the eigenvalues of the complex tensor. The electronic permittivity is the mean of those eigenvalues in the static limit, and so needn't be the mean index squared. At 589 nm the three polarisations have indices of 1.11, 1.11 and 2.26, and coefficients 4πk/λ of 52, 52 and 3.2 per μm. Where the polarisations differ much, a real film or powder can be far from their mean, depending on its grains' size and orientation. Strong transitions at lower photon energies push at least one polarisation's ε₁ near or below zero there. Local fields and those transitions' lifetimes would move and weaken that resonance, so the values at this wavelength are only rough.", "Sunlight (AM1.5G) offers 52.8 mA/cm² above the band gap of 0.83 eV, of which a film 500 nm thick on a mirror, with no reflection at its front, absorbs 49.3 by direct transitions. With only the radiative loss of a perfect absorber with that gap, a film's efficiency would be 24.8%. That is as uncertain as the absorption near the edge.", "The shift exceeds the gap that it corrects, so the strength of the absorption near the edge is uncertain. If p, d or f levels of Au form a band edge, spin–orbit coupling mixes them, which can shrink the spread between polarisations.", "Spin–orbit coupling, which is left out, widens the least direct gap by 0.05 eV, and may move the onsets by as much.", "The onsets share the error of HSE06's gap. In our one test on a compound with trivalent Cu, Ag or Au, the mixed-valent AgO, HSE06's gap was a few tenths of an eV narrower than the measured one. But that measurement is probably of its wider, direct gap, so the test may show no error. HSE06 often overstates other metals' gaps between d levels."]}, "run_times": {"this_property": ["HSE06 single point with band energies (10 atoms, 75 k-points, bands at 5 k-points): 28 s on 16 vCPUs (Intel Xeon).", "HSE06 single point (10 atoms, 75 k-points): 14 s on 16 vCPUs (AMD EPYC).", "r²SCAN+rVV10 single point with independent-particle optics (10 atoms, 5×5×5 k-mesh, 99 bands, k·p interpolation between the k-points): 54 s on 4 vCPUs (Intel Xeon).", "r²SCAN+rVV10 single point with independent-particle optics (10 atoms, 5×5×5 k-mesh, 1 k-point for the optics, 14 empty bands): 37 s on 4 vCPUs (Intel Xeon).", "Together these used 17 vCPU-minutes."]}}